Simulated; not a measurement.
{"formula": "LaCo2Al", "space_group": "P6_3/mmc", "property": "magnetocrystalline anisotropy and orbital moments", "method": {"name": "r²SCAN with spin–orbit coupling, in the projected form, by second variation, summed by tetrahedra", "program": "dft", "known_error": "On 20 ferromagnetic metals in our tests, given their measured structures and orders, it had the measured easy direction for 16 and the anisotropy constant within a factor of two for 10, but another order can reverse its sign. r²SCAN has no unique form for spins that can tilt. On 60 random magnets with small cells, in the DFT code but with smearing, older PAW data and coarser k-meshes, the spin–orbit part in its multicollinear form, which we trust less, differed from the projected form's by a median of 21%, and had the other sign for 6. In the projected form, second variation came within 10% of self-consistent runs for 56 of the 58 of those that had both."}, "notes": ["The anisotropy is for 0 K, and includes the dipolar energy. We haven't tested the orbital moments against measurements.", "The remaining notes are on the crystal's structure and ground state.", "r²SCAN puts the magnetic metals Cr, Fe and Co too low in energy beside many of their compounds, so one that has been made can seem unstable, most of all where that element is among its competing phases.", "r²SCAN can give a metal moments that are too large, or that the real one lacks, and can choose the wrong order."], "values": {"anisotropy_constant_MJ_per_m3": -1.3, "anisotropy_energy_meV_per_magnetic_atom": -0.32, "easy_plane_at_right_angles_to": "c", "direction_is_clear_of_the_k_point_error": true, "field_that_turns_it_out_of_the_plane_T": 7.3, "spin_magnetisation_T": 0.45, "orbital_moments_μB": {"spins along c": {"La": 0.007, "Co": 0.06, "Al": -0.003}, "spins along a": {"La": -0.015, "Co": 0.081, "Al": 0.002}}}, "structure": {"cell": {"a": 4.215, "c": 10.293}, "sites": [["La", "2c", "1/3", "2/3", 0.25], ["Co", "4f", "1/3", "2/3", 0.5168], ["Al", "2a", 0, 0, 0]], "relaxed_in": "r²SCAN", "starting_structure": "a calculated one from the Alexandria database"}, "ground_state": {"method": "r²SCAN", "program": "dft", "energy_above_hull_meV_per_atom": 87, "magnetic_order": "ferromagnetic"}, "notes_on_the_results": {"notes": ["Spin–orbit coupling is added to the collinear state by second variation. In r²SCAN the spin moments within atomic spheres are La −0.05, Co 1.65, Al −0.04 μB.", "The spins lie in the plane at right angles to c. Along c they cost 0.320 meV per magnetic atom more, so K = −1.30 MJ/m³, to within about 0.02 from the k-points and how they are summed.", "In meV per magnetic atom, the energy along a less that along c is made of −0.291 from spin–orbit coupling in second variation with smearing, −0.009 from removing the smearing and −0.020 from the dipolar fields between the atoms (without a sample's shape). Half the change in each element's spin–orbit energy is La −0.082, Co −0.200, Al +0.003. That splits what two elements cause together equally between them, and would add up to the first part if second order were exact.", "Orbital moments are means over a site's atoms, projected on orthogonalised (Löwdin) atomic orbitals, in second variation, and positive where parallel to the atom's spin.", "As a magnet it has no easy axis, and so no magnetic hardness.", "The dipolar part is summed over the spin density of the run without spin–orbit coupling. It leaves out each atom's field on itself, taking an atom to be all the points that lie nearest to it. With touching spheres as the atoms, it would be −0.022 meV per magnetic atom, in place of −0.020.", "In its projected form, r²SCAN sees the spin density only along the direction that is being tested, so a tilt of the spins away from that direction has no exchange field.", "The finest k-mesh has 2,592 points. The directions' energies are summed on it by tetrahedra, which have no smearing but converge more slowly with the k-mesh. The density, the spin and orbital moments and the elements' shares have a Gaussian smearing of 0.1 eV. The PAW data and the cutoff, of 561 eV, are the defaults of the DFT code."]}, "run_times": {"this_property": ["r²SCAN single point (8 atoms, 324 k-points, spin-polarised): 41 s on 4 vCPUs (Intel Xeon).", "NumPy and SciPy, dipolar sum over the spin density: 8 s on 4 vCPUs (Intel Xeon).", "r²SCAN single point with force-theorem magnetic anisotropy, continued from the converged state (8 atoms, 324 k-points, 2,592-point k-mesh for the non-self-consistent bands, spin-polarised): 4.6 min on 4 vCPUs (Intel Xeon).", "Together these used 22 vCPU-minutes."]}}